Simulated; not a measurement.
{"formula": "Hf2TiNi2Pt2As4", "space_group": "Pm", "property": "band gap", "method": {"name": "HSE06, without phonons or spin–orbit coupling, but for the values that name the coupling", "program": "dft", "known_error": "In our tests HSE06 closed several narrow gaps, of up to 0.3 eV, and an optical one of 0.75 eV. A zero can also be false where the real crystal has a lower symmetry."}, "values": {"band_gap_eV": 0.0, "band_gap_with_spin_orbit_eV": 0.0}, "structure": {"cell": {"a": 6.411, "b": 3.828, "c": 7.388, "beta": 90.36}, "sites": [["Hf", "1a", 0, 0, 0], ["Hf", "1b", 0.0741, 0.5, 0.3773], ["Ti", "1a", 0.5151, 0, 0.8782], ["Ni", "1a", 0.9087, 0, 0.6368], ["Ni", "1b", 0.1473, 0.5, 0.7402], ["Pt", "1a", 0.3713, 0, 0.2704], ["Pt", "1b", 0.7134, 0.5, 0.124], ["As", "1a", 0.2918, 0, 0.597], ["As", "1a", 0.7632, 0, 0.3443], ["As", "1b", 0.2983, 0.5, 0.0353], ["As", "1b", 0.7721, 0.5, 0.7763]], "relaxed_in": "r²SCAN", "starting_structure": "a calculated one from the Open Quantum Materials Database"}, "ground_state": {"method": "r²SCAN", "program": "dft", "energy_above_hull_meV_per_atom": 72, "band_gap_eV": 0.0, "band_gap_with_spin_orbit_eV": 0.0, "magnetic_order": "none"}, "notes_on_the_results": {"notes": ["When HSE06 is made self-consistent with spin–orbit coupling, there is still no gap."]}, "run_times": {"this_property": ["HSE06 single point with band energies (11 atoms, 105 k-points, bands at 14 k-points): 62 s on 16 vCPUs (AMD EPYC).", "r²SCAN+SOC single point with band energies (11 atoms, 150 k-points, with a search for the band edges over many further k-points): 35 s on 16 vCPUs (AMD EPYC).", "HSE06+SOC single point with band energies (11 atoms, 105 k-points, bands at 4 k-points): 5.4 min on 32 vCPUs (AMD EPYC).", "Together these used 3.3 vCPU-hours."]}}